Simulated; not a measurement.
{"formula": "K3Mo10O30", "space_group": "C2/m", "property": "sound speeds, the Debye temperature, and rough estimates of the thermal conductivity", "method": {"name": "Christoffel's equation for sound, starting from the crystal as relaxed in revPBE+D3", "program": "dft", "run_in": "revPBE+D3", "by_quantity": ["Debye temperature, longitudinal speed of sound, transverse speed of sound: revPBE+D3, from the elastic constants"], "in_general": "The elastic constants, from strained cells in the ground state's own method, give the speeds and the Debye temperature. Cahill's model gives the conductivity of a glass, and Slack's formula a rough one for the crystal, with no scattering calculated and the anharmonicity guessed from Poisson's ratio. In our test on 51 measured crystals, with r²SCAN's elastic constants, Slack's was typically off by a factor of 2.6, either way. The ground state's own program gives the stresses. Our own scripts fit the elastic constants to them, and apply the published formulas."}, "caution": "Some of these results are doubtful; see the notes after them.", "values": {"longitudinal_sound_speed_of_a_polycrystal_in_km/s": 4.77, "shear_sound_speed_of_a_polycrystal_in_km/s": 2.85, "Debye_mean_of_the_sound_speeds_in_km/s": 2.88, "highest_sound_speed_in_any_direction_in_km/s": 7.68, "lowest_sound_speed_in_any_direction_in_km/s": 2.02, "acoustic_impedance_of_a_polycrystal_in_MRayl": 19.9, "Debye_temperature_from_the_elastic_constants_in_K": 352, "least_lattice_thermal_conductivity_at_300_K_by_Cahill's_model_in_W/(m_K)": 0.89, "lattice_thermal_conductivity_at_300_K_by_Slack's_formula_in_W/(m_K)": null}, "structure": {"cell": {"a": 18.584, "b": 7.556, "c": 10.097, "beta": 118.88}, "sites": [["K", "2a", 0, 0, 0], ["K", "4i", 0.3155, 0, 0.7784], ["Mo", "4i", 0.2742, 0, 0.328], ["Mo", "8j", 0.0788, 0.2451, 0.4555], ["Mo", "8j", 0.138, 0.2511, 0.8463], ["O", "4e", 0.25, 0.25, 0], ["O", "4i", 0.0798, 0, 0.4879], ["O", "4i", 0.1418, 0, 0.8308], ["O", "4i", 0.1814, 0, 0.1658], ["O", "4i", 0.2511, 0, 0.4734], ["O", "4i", 0.3448, 0, 0.1891], ["O", "4i", 0.4145, 0, 0.5104], ["O", "8j", 0.038, 0.2526, 0.6471], ["O", "8j", 0.089, 0.2818, 0.9497], ["O", "8j", 0.0989, 0.2459, 0.308], ["O", "8j", 0.1853, 0.2577, 0.6582]], "relaxed_in": "revPBE+D3", "starting_structure": "a measured one from the Crystallography Open Database"}, "notes_on_the_results": {"notes": ["Sound, from the elastic constants by the DFT code's revPBE+D3: in a polycrystal 4.77 km/s lengthwise and 2.85 in shear, from a bulk modulus of 49.6 GPa, a shear modulus of 33.9 GPa and a density of 4.16 g/cm³. Its acoustic impedance is 19.9 MRayl.", "The three waves' speeds in km/s are 3.61, 2.63 and 2.49 along a; 7.68, 3.29 and 2.29 along b; 3.92, 2.54 and 2.49 along c. Over all directions they range from 2.02 to 7.68.", "Debye temperature: 352 K, from a mean speed of 2.88 km/s, which is over the single crystal's directions and weights the slowest waves most.", "Cahill's model gives 0.89 W/(m K) at 300 K for the conductivity that its lattice would have as a glass, which is roughly the least that it could have.", "In revPBE+D3 it is a metal, whose electrons carry and scatter heat, so Slack's estimate is left out.", "A strain moves atoms by up to 0.12 Å, so a constant may depend on the strain's size."]}, "run_times": {"this_calculation": ["revPBE+D3 relaxation in a fixed cell for the elastic constants, 19 runs (43 atoms, 294 k-points): from 4.4 min (8 steps) to 20 min (10 steps) on 16 vCPUs, summing to 3.6 h.", "revPBE+D3 single point for the elastic constants (43 atoms, 294 k-points): 1.8 min on 16 vCPUs (Intel Xeon).", "Together these used 58 vCPU-hours."]}}